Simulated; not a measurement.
{"material": "amorphous SiO₂/largely crystalline HfO₂ with an oxide layer of Ag", "family": "dipole layers between amorphous silica and largely crystalline hafnia", "design": {"dopant": "Ag", "codopant": null, "share": 50}, "added_cations_1e14_per_cm2": {"Ag": 7.26}, "method": "Learned potentials made this structure. NEP89 quenched the two films, and PET-MAD relaxed them, and then, with every mass set to 25 u, melted the middle of the stack at 5000 K, held it at 3200 K for 4.5 ps, cooled it to 1400 K in 9 ps and then to 100 K, and relaxed it. r²SCAN at 500 eV (PAW, Γ point, dipole correction) then relaxed it for up to 12 steps, towards 0.12 eV/Å. Atoms tagged 0 stayed where the potentials put them, and those tagged 2 moved as one body. The undoped stacks' and crystalline oxides' values were calculated beforehand in the DFT code, with the same PAW files. A threshold shift is the vacuum step of a blank, which is the same stack with a layer of HfO₂, less this stack's.", "check_against_measurements": "This method missed its check: for six elements, differences between mean shifts were 0.32 V off, where 0.25 was allowed and predicting no change gives 0.44. That supports a large change's direction, and not its size. The other quantities are unchecked. No measured shift was compared for Ag.", "limits": "There is no silicon channel, gate metal or fixed charge, and the layer was put at the interface by hand. The potentials have no explicit long-range electrostatics. PET-MAD's energies favour large dipoles more than r²SCAN's do, so it probably exaggerates differences between layers. The slab's free faces can set its gap. The melt's height is fixed by an assumed volume for each oxide, which the added thickness mostly repeats.", "note": "This is one small glass. Its step scatters from glass to glass by 0.6 to 1.2 V, depending on the layer, so only the mean of many is a prediction. A state's shares are as the DFT code divides it among the atoms, and another division would give other shares.", "zero_of_the_shifts": "The blank only adds HfO₂ to HfO₂, which should shift nothing, yet its vacuum step lies 0.26 ± 0.05 V from that of the stack with no layer, for an unknown cause. So the zero of these shifts is unsure by about that much, and those from the blank were mostly more negative than the measured ones.", "threshold_shift_of_all_cells_V": {"mean": -0.943, "standard_error": 0.082, "cells": 121, "mean_from_the_stack_with_no_layer": -0.669}, "r2SCAN": {"vacuum_step_hafnia_less_silica_eV": -1.269, "slab_gap_eV": 2.299, "highest_filled_state_shares": {"O": 0.36, "Si": 0.02, "Hf": 0.01, "Ag": 0.61}, "lowest_empty_state_shares": {"O": 0.39, "Si": 0.02, "Hf": 0.12, "Ag": 0.47}, "threshold_shift_V": 0.179, "largest_force_left_eV_per_angstrom": 0.106, "dopants": {"Ag": {"effective_coordination_number": 2.39, "oxygen_bond_angstrom": 2.182, "share_of_its_oxygens_on_Si": 0.44, "share_of_its_oxygens_on_Hf": 0.75}}, "Si_O_Si_bridges": 42, "oxygens_on_one_Si": 12, "O_O_bonds": 0}, "structure_from_the_learned_potentials": {"cell_angstrom": [10.5, 10.5, 29.0], "elements": "O O O Si O O Si Si O O O O O O Si O O Si Si O O O Si O O Si Si Si Si O O O Si Si O O O O O O O O O Si O Si O O O O O O Si Si Si O Si O Si O Si O O Si O Si Si O O O O O O O Hf Hf O O O Hf O O O Hf O Hf Hf O O O O Hf O Hf O O Hf O Hf O Hf O O Hf O Hf O O O O O O Hf O O O O Hf Hf Hf O O O O O Hf O Hf O O O Hf Hf Hf O O Hf O Hf O O O O O O Ag Ag O Ag Ag O O Ag Ag Ag Ag", "tags": "010101000100110001111001111100000010100001110011001100111000000011110011212111122111122221111111211112222122122221112211222111121211211221221121111111111111", "positions_angstrom": [[1.491, 1.993, 8.965], [2.149, 4.24, 10.363], [9.067, 2.102, 5.459], [3.56, 8.894, 12.061], [9.126, 8.83, 7.617], [0.897, 6.172, 11.743], [10.117, 4.784, 8.341], [3.852, 3.66, 6.628], [1.049, 8.034, 7.683], [4.318, 8.384, 10.697], [8.272, 7.332, 5.616], [5.706, 0.946, 8.186], [7.243, 2.24, 9.877], [0.26, 10.216, 8.995], [5.2, 6.271, 7.243], [8.322, 10.027, 5.421], [3.523, 3.583, 8.188], [0.52, 1.022, 9.86], [1.48, 3.19, 13.734], [0.623, 3.751, 12.448], [6.671, 6.13, 14.723], [2.605, 4.09, 5.716], [10.39, 8.672, 8.619], [1.411, 0.689, 11.172], [7.924, 1.394, 12.398], [7.24, 1.675, 13.874], [8.347, 2.312, 11.107], [0.791, 4.685, 11.135], [1.323, 4.971, 6.09], [8.034, 4.657, 5.813], [4.728, 7.453, 6.237], [4.507, 6.543, 8.69], [7.152, 0.854, 8.937], [3.943, 8.838, 6.533], [8.511, 6.599, 13.191], [4.949, 4.838, 6.538], [10.175, 4.704, 9.941], [9.481, 3.463, 7.637], [6.614, 1.457, 5.74], [8.233, 0.871, 7.718], [0.058, 4.29, 5.351], [7.366, 10.096, 9.845], [8.184, 0.989, 15.033], [3.699, 7.789, 9.313], [1.112, 4.947, 7.718], [1.286, 8.006, 6.071], [9.723, 1.792, 10.424], [3.54, 2.149, 10.556], [4.82, 10.1, 6.106], [6.773, 6.34, 7.504], [8.35, 3.828, 11.627], [10.373, 7.946, 10.08], [9.26, 3.594, 6.02], [5.319, 1.043, 6.596], [2.662, 3.014, 9.436], [3.755, 0.015, 12.098], [2.806, 1.25, 11.747], [9.29, 6.03, 7.701], [9.034, 8.709, 5.992], [0.013, 8.662, 5.343], [8.076, 6.075, 6.62], [2.578, 8.879, 5.682], [1.52, 6.485, 5.593], [8.101, 0.973, 6.095], [1.962, 8.528, 11.924], [1.218, 7.507, 10.904], [7.717, 7.368, 14.37], [2.542, 4.236, 14.422], [3.565, 8.89, 8.112], [4.25, 2.17, 6.2], [4.195, 8.437, 13.458], [5.788, 0.96, 13.95], [6.912, 5.423, 22.951], [5.748, 5.282, 12.005], [4.2, 5.66, 23.051], [2.207, 8.589, 19.166], [4.38, 5.534, 18.029], [8.236, 3.27, 16.94], [5.381, 2.029, 17.081], [4.316, 1.758, 23.09], [8.224, 0.309, 23.093], [6.13, 0.631, 19.279], [4.194, 8.628, 18.548], [9.689, 0.502, 19.223], [1.48, 4.372, 17.141], [6.981, 7.351, 22.264], [1.418, 3.616, 21.482], [5.278, 7.373, 23.484], [10.498, 3.541, 23.07], [6.324, 9.717, 16.476], [3.147, 1.11, 18.353], [8.386, 9.641, 16.506], [9.625, 5.942, 18.294], [5.26, 9.714, 14.659], [8.425, 1.264, 20.638], [0.429, 2.649, 14.835], [9.574, 9.131, 22.886], [3.196, 9.49, 20.907], [1.082, 5.772, 18.605], [6.797, 7.128, 19.165], [6.91, 2.351, 18.247], [8.04, 8.109, 23.657], [8.327, 6.234, 21.12], [9.19, 5.16, 22.644], [5.707, 2.007, 21.657], [1.991, 2.714, 18.088], [2.73, 2.167, 22.009], [4.91, 5.448, 21.236], [9.009, 9.136, 18.408], [2.346, 5.073, 22.488], [2.995, 0.05, 23.25], [8.499, 9.064, 21.175], [6.402, 3.929, 21.502], [7.122, 3.266, 14.112], [0.175, 1.947, 18.046], [0.132, 5.163, 21.046], [10.273, 6.82, 23.13], [4.189, 8.987, 22.72], [7.365, 4.916, 12.973], [4.797, 0.053, 17.836], [4.647, 3.708, 23.565], [5.508, 0.068, 23.21], [8.035, 3.348, 22.549], [8.346, 0.944, 17.745], [0.995, 10.192, 19.573], [8.79, 7.349, 19.438], [2.024, 3.963, 19.598], [9.401, 1.852, 22.427], [2.773, 6.813, 20.08], [0.222, 0.403, 23.038], [1.78, 7.351, 17.588], [4.848, 6.79, 19.356], [6.844, 0.168, 21.585], [9.588, 2.003, 16.183], [10.194, 10.484, 16.193], [2.893, 7.401, 22.946], [1.703, 0.271, 21.517], [3.834, 10.127, 15.976], [1.31, 6.878, 21.739], [5.814, 8.822, 21.317], [0.357, 1.855, 20.869], [6.817, 3.773, 19.631], [0.852, 8.847, 21.853], [0.428, 7.466, 19.848], [2.492, 2.046, 13.118], [4.156, 3.126, 15.68], [8.201, 5.426, 16.641], [8.538, 7.79, 15.718], [7.168, 9.292, 11.751], [5.495, 3.645, 10.57], [6.967, 8.731, 13.892], [2.292, 7.153, 9.762], [4.125, 4.912, 13.216], [2.601, 6.093, 15.832], [1.749, 10.13, 16.07], [5.412, 5.782, 16.314]]}, "structure_after_r2SCAN": {"cell_angstrom": [10.5, 10.5, 29.0], "elements": "O O O Si O O Si Si O O O O O O Si O O Si Si O O O Si O O Si Si Si Si O O O Si Si O O O O O O O O O Si O Si O O O O O O Si Si Si O Si O Si O Si O O Si O Si Si O O O O O O O Hf Hf O O O Hf O O O Hf O Hf Hf O O O O Hf O Hf O O Hf O Hf O Hf O O Hf O Hf O O O O O O Hf O O O O Hf Hf Hf O O O O O Hf O Hf O O O Hf Hf Hf O O Hf O Hf O O O O O O Ag Ag O Ag Ag O O Ag Ag Ag Ag", "tags": "010101000100110001111001111100000010100001110011001100111000000011110011212111122111122221111111211112222122122221112211222111121211211221221121111111111111", "positions_angstrom": [[1.491, 1.993, 8.965], [2.188, 4.222, 10.361], [9.067, 2.102, 5.459], [3.532, 8.851, 12.047], [9.126, 8.83, 7.617], [0.924, 6.152, 11.74], [10.117, 4.784, 8.341], [3.852, 3.66, 6.628], [1.049, 8.034, 7.683], [4.29, 8.396, 10.673], [8.272, 7.332, 5.616], [5.706, 0.946, 8.186], [7.249, 2.262, 9.809], [0.279, 10.204, 9.013], [5.2, 6.271, 7.243], [8.322, 10.027, 5.421], [3.523, 3.583, 8.188], [0.533, 1.021, 9.864], [1.553, 3.237, 13.646], [0.614, 3.709, 12.387], [6.651, 6.257, 14.463], [2.605, 4.09, 5.716], [10.39, 8.672, 8.619], [1.432, 0.696, 11.174], [7.902, 1.489, 12.292], [7.159, 1.826, 13.717], [8.361, 2.385, 11.02], [0.821, 4.676, 11.111], [1.323, 4.971, 6.09], [8.034, 4.657, 5.813], [4.728, 7.453, 6.237], [4.507, 6.543, 8.69], [7.152, 0.854, 8.937], [3.943, 8.838, 6.533], [8.468, 6.75, 12.917], [4.949, 4.838, 6.538], [10.209, 4.717, 9.928], [9.481, 3.463, 7.637], [6.614, 1.457, 5.74], [8.233, 0.871, 7.718], [0.058, 4.29, 5.351], [7.38, 10.08, 9.805], [8.103, 1.134, 14.856], [3.68, 7.779, 9.301], [1.112, 4.947, 7.718], [1.286, 8.006, 6.071], [9.734, 1.81, 10.383], [3.575, 2.098, 10.52], [4.82, 10.1, 6.106], [6.773, 6.34, 7.504], [8.353, 3.916, 11.481], [10.356, 7.919, 10.065], [9.26, 3.594, 6.02], [5.319, 1.043, 6.596], [2.681, 2.987, 9.436], [3.748, -0.026, 12.157], [2.844, 1.235, 11.732], [9.29, 6.03, 7.701], [9.034, 8.709, 5.992], [0.013, 8.662, 5.343], [8.076, 6.075, 6.62], [2.578, 8.879, 5.682], [1.52, 6.485, 5.593], [8.101, 0.973, 6.095], [1.932, 8.529, 11.894], [1.199, 7.488, 10.887], [7.718, 7.484, 14.145], [2.595, 4.351, 14.219], [3.565, 8.89, 8.112], [4.25, 2.17, 6.2], [4.18, 8.347, 13.418], [5.709, 1.119, 13.766], [6.88, 5.536, 22.641], [5.722, 5.406, 11.708], [4.168, 5.773, 22.741], [2.153, 8.692, 18.854], [4.324, 5.632, 17.726], [8.208, 3.383, 16.7], [5.39, 2.117, 16.8], [4.285, 1.871, 22.78], [8.192, 0.422, 22.783], [6.096, 0.727, 19.021], [4.146, 8.725, 18.252], [9.657, 0.592, 18.952], [1.417, 4.54, 16.838], [6.95, 7.464, 21.954], [1.386, 3.729, 21.171], [5.247, 7.486, 23.174], [10.466, 3.654, 22.76], [6.255, 9.842, 16.233], [3.124, 1.263, 18.058], [8.338, 9.746, 16.215], [9.576, 6.023, 18.016], [5.191, 9.842, 14.45], [8.388, 1.391, 20.336], [0.566, 2.686, 14.788], [9.543, 9.244, 22.576], [3.16, 9.595, 20.598], [1.036, 5.872, 18.332], [6.747, 7.224, 18.877], [6.889, 2.448, 17.986], [8.009, 8.222, 23.347], [8.295, 6.346, 20.81], [9.158, 5.273, 22.334], [5.676, 2.12, 21.347], [1.961, 2.852, 17.721], [2.699, 2.28, 21.698], [4.879, 5.56, 20.926], [8.961, 9.232, 18.104], [2.314, 5.186, 22.178], [2.963, 0.163, 22.94], [8.468, 9.177, 20.865], [6.37, 4.042, 21.192], [7.038, 3.429, 13.896], [0.167, 2.038, 17.777], [0.109, 5.273, 20.722], [10.242, 6.933, 22.82], [4.158, 9.1, 22.41], [7.311, 5.063, 12.727], [4.752, 0.154, 17.6], [4.616, 3.821, 23.255], [5.476, 0.181, 22.9], [8.003, 3.46, 22.239], [8.326, 1.042, 17.49], [0.966, 10.3, 19.258], [8.753, 7.448, 19.121], [1.978, 4.036, 19.272], [9.37, 1.965, 22.117], [2.713, 6.903, 19.771], [0.191, 0.516, 22.728], [1.718, 7.464, 17.294], [4.801, 6.885, 19.051], [6.812, 0.28, 21.274], [9.554, 2.105, 15.978], [10.134, 10.578, 15.904], [2.862, 7.514, 22.636], [1.672, 0.384, 21.207], [3.759, 10.264, 15.731], [1.278, 6.991, 21.429], [5.783, 8.935, 21.007], [0.318, 1.964, 20.567], [6.783, 3.899, 19.329], [0.82, 8.96, 21.543], [0.374, 7.587, 19.55], [2.569, 2.082, 13.072], [4.235, 3.211, 15.369], [8.189, 5.515, 16.33], [8.561, 7.864, 15.485], [7.116, 9.367, 11.691], [5.519, 3.741, 10.308], [6.964, 8.883, 13.778], [2.28, 7.132, 9.748], [4.106, 5.054, 12.945], [2.602, 6.299, 15.538], [1.684, 10.27, 15.784], [5.382, 5.881, 16.026]]}, "run_times": ["melt and quench of 2 cells with the learned potential PET-MAD, 64 runs (156 atoms): 2,082 to 5,046 s each on 4 vCPUs (AMD EPYC, Intel Xeon).", "r²SCAN relaxation, 124 runs (156 atoms): 103 to 966 s each on 16 vCPUs (AMD EPYC, Intel Xeon).", "HSE06 single point, 4 runs (156 atoms): 426 to 676 s each on 16 vCPUs (AMD EPYC, Intel Xeon)."]}